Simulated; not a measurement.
{"material": "amorphous Dy₀.₇Mg₀.₃O₁.₃₅ on GaN", "family": "amorphous insulators on GaN and silicon carbide", "design": {"channel": "GaN", "host": "Dy", "guest": "Mg", "share": 0.3, "nitrogen": 0}, "what": "one cell of amorphous Dy₀.₇Mg₀.₃O₁.₃₅", "formula": "Dy30Mg13O58", "method": "Quenched from the melt with the learned potential PET-MAD, which also gave the vibrations, and relaxed with its cell in r²SCAN (our DFT code). The gap with vibrations is from one snapshot, so its difference from the gap at rest is noisy. A gap is at Γ. It passes over one filled level for every 20 anions, and up to as many empty ones that are spread over fewer than ten atoms. The optical permittivity is from r²SCAN in VASP.", "check_against_measurements": {"summary": "Barriers for holes were compared with 18 photoemission values from three groups, mostly of simple oxides on GaN. A change of insulator within one group's values was 0.63 eV off, against 1.03 eV for predicting no change, but among the metal oxides alone it was hardly better than predicting no change. Barriers for electrons failed the same check (1.6 eV off, no better than no change), and oxynitrides, the interface's own dipole and the other properties are unchecked.", "properties": {"barrier for holes": {"bar": "missed, with an error in a change of 0.63 eV, where 0.5 was allowed and predicting no change gives 1.03", "least_change_taken_as_resolved": "0.65 eV"}}, "failed": {"barrier for electrons": "an error in a change of 1.63 eV, against a bar of 0.50 and 1.60 for predicting no change"}}, "known_limit": "Against 12 measured cases on GaN and SiC, ten of this method's conduction edges were within about 0.8 eV, as often high as low. MgO's was about 3 eV too low, and that of an oxide of Al and Ti 1.5 eV too high. So a change in the barrier for electrons between insulators was no better than predicting none. Where our DFT code holds a lanthanide's 4f shell in the core, it uses pslibrary's PAW files with an added f projector. That projector was set by agreement with VASP, so a repeat in VASP isn't wholly independent.", "caveats": ["The learned potential treated Dy as Y. DFT has Dy with its 4f shell in the core, so the edges leave out any 4f levels.", "By our own rule, a cell is partly crystallised if its cations' strongest Bragg peak is over half a perfect crystal's. Glassy ones have 0.15 to 0.4 of it, and some lie between.", "The hybrid's gaps of these glasses can miss those of real films by about 2 eV either way. Silica's is 9.9 eV against a measured 8.9 (Afanas'ev and Stesmans, 2000), and MgO's barriers on GaN are 2.3 eV for holes and 0.1 for electrons, against a measured 1.2 and 2.8 (Supardan and colleagues, 2019)."], "quench_ps": 14.1, "partly_crystallised": false, "density_g_cm3": 7.082, "optical_permittivity_zz": 3.635, "gap_ev": {"r2scan": 3.991, "hse06": 4.942, "dielectric_dependent_pbe0": 5.897, "dielectric_dependent_pbe0_with_vibrations": 5.54}, "cations": {"Dy": {"anions_around": 6.1, "median_bond_angstrom": 2.28}, "Mg": {"anions_around": 4.308, "median_bond_angstrom": 1.996}}, "largest_force_left_ev_angstrom": 0.022, "structure_from_learned_potential": {"lattice_angstrom": [[11.303, 0.0, 0.0], [0.0, 11.303, 0.0], [0.0, 0.0, 11.303]], "sites_fractional": [["Dy", 0.9242, 0.6942, 0.7519], ["Dy", 0.8927, 0.9189, 0.5043], ["Dy", 0.8601, 0.421, 0.2259], ["O", 0.2456, 0.4187, 0.1282], ["Dy", 0.2155, 0.7894, 0.4987], ["O", 0.4163, 0.6234, 0.1504], ["O", 0.0418, 0.0386, 0.9062], ["Dy", 0.2707, 0.5562, 0.2684], ["O", 0.5781, 0.1692, 0.0167], ["Mg", 0.7119, 0.3322, 0.7037], ["O", 0.1425, 0.293, 0.5928], ["Dy", 0.6302, 0.5956, 0.7517], ["Mg", 0.9352, 0.3948, 0.7718], ["O", 0.6089, 0.4196, 0.5824], ["O", 0.3314, 0.3679, 0.8753], ["Dy", 0.9089, 0.1245, 0.2466], ["O", 0.7156, 0.8795, 0.4465], ["Dy", 0.5264, 0.8404, 0.5135], ["Dy", 0.1837, 0.0519, 0.0477], ["Dy", 0.7123, 0.8208, 0.2513], ["Mg", 0.4504, 0.5841, 0.5045], ["Mg", 0.9884, 0.6856, 0.2878], ["O", 0.8782, 0.3417, 0.6137], ["O", 0.8295, 0.0959, 0.4253], ["O", 0.2394, 0.8527, 0.8709], ["O", 0.9647, 0.5373, 0.8648], ["O", 0.1537, 0.7026, 0.2275], ["Mg", 0.5379, 0.1498, 0.5993], ["Dy", 0.572, 0.5164, 0.2238], ["O", 0.0433, 0.9314, 0.124], ["Mg", 0.13, 0.9157, 0.277], ["Dy", 0.677, 0.336, 0.9953], ["Dy", 0.3847, 0.9612, 0.7817], ["O", 0.0834, 0.0828, 0.32], ["Mg", 0.5772, 0.3387, 0.4306], ["O", 0.4412, 0.4527, 0.3814], ["Dy", 0.1647, 0.2757, 0.2492], ["Dy", 0.1524, 0.7693, 0.0372], ["O", 0.3104, 0.1594, 0.1656], ["Dy", 0.2238, 0.2282, 0.7698], ["O", 0.9898, 0.0566, 0.6065], ["O", 0.9892, 0.5186, 0.1183], ["Dy", 0.2826, 0.6799, 0.7639], ["O", 0.5827, 0.8346, 0.1064], ["O", 0.4675, 0.6626, 0.8629], ["O", 0.7973, 0.0229, 0.9434], ["O", 0.5166, 0.9322, 0.3338], ["Mg", 0.4475, 0.3939, 0.7358], ["Dy", 0.8577, 0.6295, 0.0175], ["O", 0.9755, 0.3014, 0.332], ["O", 0.3559, 0.808, 0.6384], ["O", 0.2185, 0.6056, 0.9418], ["Mg", 0.5789, 0.7775, 0.9445], ["Mg", 0.9244, 0.9204, 0.0017], ["Dy", 0.7076, 0.9875, 0.7686], ["O", 0.223, 0.0424, 0.6817], ["O", 0.2624, 0.9536, 0.4154], ["Dy", 0.1508, 0.1052, 0.5047], ["Dy", 0.9274, 0.1902, 0.9515], ["O", 0.1063, 0.7431, 0.6688], ["O", 0.3113, 0.1104, 0.9042], ["O", 0.6203, 0.6677, 0.3339], ["O", 0.5594, 0.9352, 0.8802], ["O", 0.5918, 0.4196, 0.8267], ["O", 0.3544, 0.5209, 0.6414], ["O", 0.8093, 0.31, 0.8535], ["O", 0.7416, 0.0131, 0.2094], ["Dy", 0.7277, 0.5639, 0.4783], ["O", 0.4009, 0.2502, 0.6527], ["Dy", 0.3885, 0.0807, 0.324], ["Dy", 0.0064, 0.41, 0.4837], ["O", 0.8616, 0.8748, 0.6956], ["Dy", 0.108, 0.4476, 0.984], ["O", 0.0662, 0.2075, 0.0949], ["Dy", 0.0763, 0.9356, 0.7555], ["O", 0.9105, 0.556, 0.387], ["O", 0.581, 0.6696, 0.5789], ["O", 0.8666, 0.7434, 0.1742], ["Dy", 0.3955, 0.5245, 0.9842], ["O", 0.7292, 0.7026, 0.8797], ["O", 0.5335, 0.9834, 0.6421], ["Dy", 0.307, 0.3653, 0.5138], ["O", 0.0631, 0.3055, 0.8534], ["O", 0.0325, 0.8237, 0.4054], ["O", 0.7028, 0.1585, 0.6675], ["O", 0.7281, 0.5053, 0.0984], ["Mg", 0.6496, 0.0146, 0.0471], ["O", 0.2795, 0.2139, 0.402], ["O", 0.1753, 0.4452, 0.3906], ["Dy", 0.4057, 0.2395, 0.0207], ["O", 0.5463, 0.1677, 0.4229], ["O", 0.8057, 0.5811, 0.6566], ["Dy", 0.4229, 0.8029, 0.2216], ["O", 0.8266, 0.2602, 0.1141], ["O", 0.2784, 0.9042, 0.1503], ["O", 0.5059, 0.3986, 0.0797], ["Mg", 0.8568, 0.1737, 0.5776], ["O", 0.9846, 0.7778, 0.9273], ["O", 0.697, 0.4189, 0.3402], ["Mg", 0.6693, 0.0469, 0.3716], ["O", 0.3606, 0.7011, 0.4015]]}, "structure_after_r2scan": {"lattice_angstrom": [[11.155, 0.299, 0.122], [0.299, 11.504, -0.21], [0.122, -0.21, 11.193]], "sites_fractional": [["Dy", 0.9243, 0.6939, 0.7519], ["Dy", 0.8976, 0.9122, 0.5015], ["Dy", 0.8585, 0.4191, 0.2273], ["O", 0.2402, 0.3962, 0.1314], ["Dy", 0.2193, 0.8036, 0.5029], ["O", 0.4086, 0.6228, 0.1469], ["O", 0.0388, 0.0331, 0.9117], ["Dy", 0.2648, 0.5437, 0.2629], ["O", 0.5676, 0.1764, 0.0171], ["Mg", 0.7211, 0.3189, 0.7095], ["O", 0.1374, 0.3028, 0.6038], ["Dy", 0.6351, 0.5815, 0.7376], ["Mg", 0.9471, 0.3823, 0.7726], ["O", 0.5978, 0.4022, 0.6171], ["O", 0.3255, 0.3712, 0.8806], ["Dy", 0.9143, 0.1133, 0.2392], ["O", 0.7412, 0.8192, 0.4484], ["Dy", 0.5329, 0.8413, 0.5123], ["Dy", 0.189, 0.0405, 0.044], ["Dy", 0.7069, 0.8284, 0.2416], ["Mg", 0.4377, 0.5912, 0.5068], ["Mg", 0.9893, 0.6887, 0.2851], ["O", 0.8789, 0.3283, 0.6182], ["O", 0.8219, 0.0738, 0.4213], ["O", 0.2413, 0.8623, 0.8749], ["O", 0.9787, 0.5343, 0.8484], ["O", 0.1405, 0.671, 0.1994], ["Mg", 0.5417, 0.1538, 0.5962], ["Dy", 0.5649, 0.5214, 0.2323], ["O", 0.0246, 0.9443, 0.1377], ["Mg", 0.131, 0.927, 0.2801], ["Dy", 0.6687, 0.3338, 0.0048], ["Dy", 0.3892, 0.9605, 0.7831], ["O", 0.0827, 0.0871, 0.3347], ["Mg", 0.5861, 0.3568, 0.4468], ["O", 0.4399, 0.456, 0.3896], ["Dy", 0.1551, 0.2705, 0.2567], ["Dy", 0.1517, 0.7657, 0.0362], ["O", 0.3068, 0.146, 0.1684], ["Dy", 0.2335, 0.2278, 0.7722], ["O", 0.9914, 0.0521, 0.6038], ["O", 0.9799, 0.4876, 0.0979], ["Dy", 0.289, 0.6867, 0.7627], ["O", 0.5749, 0.8287, 0.1014], ["O", 0.4761, 0.6721, 0.8517], ["O", 0.797, 0.0334, 0.9384], ["O", 0.5349, 0.9401, 0.3413], ["Mg", 0.4533, 0.3914, 0.7331], ["Dy", 0.8571, 0.6146, 0.0141], ["O", 0.9641, 0.3, 0.3442], ["O", 0.3664, 0.8117, 0.636], ["O", 0.2322, 0.6092, 0.9357], ["Mg", 0.5867, 0.7783, 0.9339], ["Mg", 0.9225, 0.9257, 0.9996], ["Dy", 0.7132, 0.993, 0.7665], ["O", 0.2258, 0.042, 0.6835], ["O", 0.2749, 0.9594, 0.4162], ["Dy", 0.1532, 0.1149, 0.5136], ["Dy", 0.9304, 0.1943, 0.9592], ["O", 0.1122, 0.7511, 0.6691], ["O", 0.3143, 0.1131, 0.9076], ["O", 0.5891, 0.6929, 0.3201], ["O", 0.5669, 0.9367, 0.8793], ["O", 0.5732, 0.4369, 0.8537], ["O", 0.352, 0.5248, 0.6468], ["O", 0.81, 0.3182, 0.8603], ["O", 0.7376, 0.0126, 0.1964], ["Dy", 0.7418, 0.6201, 0.4564], ["O", 0.3968, 0.2507, 0.6527], ["Dy", 0.3925, 0.0846, 0.3268], ["Dy", 0.9906, 0.4211, 0.4911], ["O", 0.8683, 0.8774, 0.6961], ["Dy", 0.1264, 0.4516, 0.9719], ["O", 0.0596, 0.1876, 0.1079], ["Dy", 0.0765, 0.9385, 0.7516], ["O", 0.9197, 0.5612, 0.374], ["O", 0.5766, 0.6638, 0.5735], ["O", 0.8605, 0.7281, 0.174], ["Dy", 0.4187, 0.5287, 0.9699], ["O", 0.7381, 0.6891, 0.8668], ["O", 0.5401, 0.9877, 0.6377], ["Dy", 0.3002, 0.3715, 0.5176], ["O", 0.0686, 0.2975, 0.8669], ["O", 0.0456, 0.8241, 0.3976], ["O", 0.7072, 0.1544, 0.6654], ["O", 0.7209, 0.504, 0.1031], ["Mg", 0.6445, 0.0238, 0.0373], ["O", 0.2778, 0.2174, 0.4066], ["O", 0.1668, 0.4423, 0.3933], ["Dy", 0.3889, 0.2522, 0.0342], ["O", 0.549, 0.186, 0.42], ["O", 0.8195, 0.5849, 0.6308], ["Dy", 0.4244, 0.7943, 0.2267], ["O", 0.8174, 0.2558, 0.1235], ["O", 0.2657, 0.89, 0.1533], ["O", 0.4972, 0.4006, 0.0948], ["Mg", 0.8586, 0.1678, 0.566], ["O", 0.9806, 0.7732, 0.9334], ["O", 0.6984, 0.4489, 0.3584], ["Mg", 0.6641, 0.0666, 0.3525], ["O", 0.3414, 0.6941, 0.3967]]}, "run_times": ["r²SCAN and HSE06 on the channel's crystal in our DFT code (4 atoms): 11 s on 16 vCPUs (Intel Xeon).", "melt, quench and vibrations of the glass with PET-MAD, 6 runs (101 atoms): 882 to 2,712 s each on 4 vCPUs (AMD EPYC, Intel Xeon).", "r²SCAN relaxation of the glass in our DFT code, 6 runs (101 atoms): 106 to 504 s each on 16 vCPUs (AMD EPYC, Intel Xeon).", "levels of the glass in our DFT code, once with HSE06 and twice with dielectric-dependent PBE0, 6 runs (101 atoms): 203 to 520 s each on 16 vCPUs (AMD EPYC, Intel Xeon).", "melt and quench of the insulator on the channel with PET-MAD, 10 runs (285 atoms): 888 to 1,859 s each on 16 vCPUs (AMD EPYC, Intel Xeon).", "r²SCAN relaxation of the stack in our DFT code, 10 runs (375 atoms): 327 to 2,000 s each on 16 vCPUs (AMD EPYC, Intel Xeon)."]}